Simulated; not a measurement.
{"formula": "Hf3Pt4Bi2Sb2", "space_group": "I-42m", "property": "band gap", "method": {"name": "HSE06, without phonons or spin–orbit coupling, but for the values that name the coupling", "program": "dft", "known_error": "In our tests on nine compounds of Pd, Pt or Ir without moments, none an oxide, fluoride or chloride, HSE06 missed the measured gap by 0.3 eV on average, either way."}, "notes": ["The change that spin–orbit coupling makes to the gap is from HSE06 made self-consistent with it.", "Coordinates of k are in the reciprocal axes of the conventional cell."], "values": {"band_gap_eV": 0.69, "gap_type": "indirect", "valence_top_at": "zone-boundary point k = (0.5, 0.5, 0)", "conduction_bottom_at": "zone-boundary point k = (0, 0, 1)", "least_direct_gap_eV": 1.34, "least_direct_gap_at": "Γ", "band_gap_with_spin_orbit_eV": 0.69, "least_direct_gap_with_spin_orbit_eV": 1.23}, "structure": {"cell": {"a": 6.406, "c": 12.699}, "sites": [["Hf", "2a", 0, 0, 0], ["Hf", "4d", 0, 0.5, 0.25], ["Pt", "8i", 0.2323, 0.2323, 0.1354], ["Bi", "4c", 0, 0.5, 0], ["Sb", "4e", 0, 0, 0.2668]], "relaxed_in": "r²SCAN", "starting_structure": "a calculated one from the Open Quantum Materials Database"}, "ground_state": {"method": "r²SCAN", "program": "dft", "energy_above_hull_meV_per_atom": 21, "band_gap_eV": 0.54, "band_gap_with_spin_orbit_eV": 0.54, "magnetic_order": "none"}, "notes_on_the_results": {"notes": ["The coupling changes the ground state's gap by at most a third, and on average narrows its direct gaps by under a third of the least one, so the bands are taken not to be inverted by it."]}, "run_times": {"this_property": ["HSE06 single point with band energies, 2 runs (11 atoms): 29 s (32 k-points, bands at 2 k-points) and 47 s (75 k-points, bands at 4 k-points) on 16 vCPUs (AMD EPYC).", "HSE06+SOC single point with band energies (11 atoms, 75 k-points, bands at 2 k-points): 3.4 min on 32 vCPUs (AMD EPYC).", "Together these used 2.2 vCPU-hours."]}}